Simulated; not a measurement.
{"formula": "FeSb2O4", "space_group": "P4_2/mbc", "property": "relaxed structure and ground state", "method": {"name": "vdW-DF-cx", "program": "VASP 6.6.1", "in_general": "The crystal is relaxed with density functional theory in VASP, a plane-wave PAW code, using vdW-DF-cx, a nonlocal van der Waals functional, with spin. DFT starts from a learned potential's guess (PET-MAD or PET-OMat) where that lies near the starting structure, and from the starting structure too where the guess goes far. A few collinear magnetic orders are tried wherever a moment survives, and the relaxation keeps the starting symmetry unless such an order lowers it. All this is at 0 K, for perfectly ordered crystals, without zero-point energy, spin–orbit coupling or a Hubbard U. VASP gives the energies, forces and stresses, and our own optimiser moves the atoms and the cell, with the stress corrected for the finite cutoff.", "caveats": ["This functional's exchange is a GGA's, which makes a magnetic insulator's gap far too narrow, or closes it. In our test rev-vdW-DF2 gave NiCl₂ 1.0 eV, where HSE06 gave 4.2.", "The ground state's runs didn't search the filling of the open d or f shell, so a state of lower energy, perhaps with a gap, may have been missed."]}, "notes": ["This functional's exchange is a GGA's, which makes a magnetic insulator's gap far too narrow, or closes it. In our test rev-vdW-DF2 gave NiCl₂ 1.0 eV, where HSE06 gave 4.2."], "structure": {"cell": {"a": 8.47, "c": 5.795}, "sites": [["Fe", "4d", 0, 0.5, 0.25], ["Sb", "8h", 0.1602, 0.1661, 0], ["O", "8g", 0.1717, 0.6717, 0.25], ["O", "8h", 0.1468, 0.4002, 0]], "relaxed_in": "vdW-DF-cx", "starting_structure": "a measured one from the Crystallography Open Database", "before_relaxation": {"space_group": "P4_2/mbc", "cell": {"a": 8.59, "c": 5.913}, "sites": [["Fe", "4d", 0, 0.5, 0.25], ["Sb", "8h", 0.1659, 0.1764, 0], ["O", "8g", 0.1794, 0.6794, 0.25], ["O", "8h", 0.1412, 0.3982, 0]]}}, "values": {"volume_Å3_per_atom": 14.85, "density_g_per_cm3": 5.81, "formation_energy_eV_per_atom": -1.232, "band_gap_eV": 0.0, "magnetic_order": "antiferromagnetic", "net_spin_moment_μB_per_formula_unit": 0.0, "largest_atomic_spin_moment_μB": 3.4}, "measured": ["Measured at an unlisted temperature: a = 8.590 Å and c = 5.913 Å (Tschermaks Mineralogische und Petrographische Mitteilungen 22, 236, 1975; COD 9009583). The relaxed volume is 4.7% smaller. In the measured cell, the relaxed fractional coordinates put every atom within 0.11 Å of its measured place. One Sb atom's 3 nearest O in the measured crystal lie at a mean of 1.96 Å, and in the relaxed one the same atoms lie at a mean of 2.02 Å. Either the calculation or the measurement may be at fault, since published coordinates are often much less sure than the cell."], "notes_on_the_results": {"notes": ["Relaxed FeSb₂O₄: space group P4_2/mbc, 28 atoms in the primitive cell, 14.85 Å³ per atom, 5.81 g/cm³", "Neighbours: Fe has 6 O (2 at 2.06 and 4 at 2.09 Å) [FeO₆ octahedron, angles 82 to 98°]. Sb has 4 O (1 at 1.99, 2 at 2.03 and 1 at 2.78 Å) [SbO₃ trigonal pyramid]. O1 has 2 Sb at 2.03 Å and 1 Fe at 2.06 Å. O2 has 2 Sb at 1.99 and 2.78 Å and 2 Fe at 2.09 Å. The shortest Fe–Fe distance is 2.90 Å, Fe–Sb 3.46 Å and Sb–Sb 3.57 Å.", "Formation energy: −1.232 eV per atom, from ferromagnetic bcc Fe (space group Im-3m), rhombohedral Sb (space group R-3m) and O₂ molecules.", "Magnetism: antiferromagnetic, with no net moment. Spins are parallel out to 5.79 Å, and opposed in all of the Fe–Fe pairs at 5.99 Å and in all at 6.65 Å. The spins form alternating (100) layers, 4.2 Å apart. The moments within atomic spheres, whose radii are about 0.4 of each atom's shortest bond and so grow with it, are Fe ±3.40, O1 ±0.04, O2 ±0.11 μB.", "This is the lowest state found from 11 collinear starts. On the structure relaxed from parallel spins, rougher runs with fewer k-points give the states these energies in meV per Fe, by the share of Fe–Fe pairs that are opposed: this order (none at 2.90 Å, none at 5.79 Å and all at 5.99 Å), −10.9; parallel, 0; none at 2.90 Å, none at 5.79 Å and half at 5.99 Å, +3.1; half at 2.90 Å, none at 5.79 Å and half at 5.99 Å, +63; all at 2.90 Å, none at 5.79 Å and none at 5.99 Å, +127. With the full k-points, and relaxed only where that promised a gain, this state lies 11.6 meV per Fe below parallel spins. Relaxing this order promised next to no gain, so its structure is the one to which the parallel start relaxed. The list leaves out further states, from +69 up.", "Band gap (vdW-DF-cx): none, so it is a metal. Its Fermi level lies about 0.6 eV above a gap of about 0.5 eV, with 4 electrons between them for every 28 atoms. The density of states at the Fermi level, averaged over about 0.1 eV, is 0.54 per eV per atom."]}, "run_times": {"this_calculation": ["The learned potential PET-OMat, first guess at the structure, which DFT may not use (28 atoms): 13 s on 4 vCPUs (AMD EPYC).", "VASP, vdW-DF-cx single point, 21 runs: from 91 s (28 atoms, 45 k-points, light settings) to 1.9 h (56 atoms, 24 k-points, spin-polarised, light settings) on 32 vCPUs, summing to 7.5 h.", "The learned potential PET-OMat, finite-difference Hessian to precondition DFT's relaxation, 5 runs: from 10 s (28 atoms) to 15 s (56 atoms) on 4 vCPUs, summing to 61 s.", "VASP, vdW-DF-cx relaxation, 5 runs: from 28 min (28 atoms, 175 k-points, 4 steps) to 5.7 h (56 atoms, 36 k-points, spin-polarised, 11 steps) on 32 vCPUs, summing to 12 h.", "VASP, vdW-DF-cx single point with band energies (28 atoms, 128 k-points, bands at 80 k-points, spin-polarised): 87 min on 32 vCPUs (Intel Xeon).", "Together these used 678 vCPU-hours."]}}